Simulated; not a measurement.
{"formula": "Ba2CuCl6", "space_group": "P2_1/c", "property": "magnetic ground state among collinear orders", "method": {"name": "r²SCAN+rVV10", "program": "dft", "known_error": "On insulators without a U in our tests, it told rightly whether a magnet has a net moment or is an antiferromagnet in 124 of 135, missed measured ordered moments by 0.4 μB on average, and gave an order to 9 of 22 that really have none. Its competing phases and elements may have used any of our builds. Put on one zero, their energies agreed within 0.13 meV per atom in nine of ten, but about one magnetic run in fifty ended in another state."}, "notes": ["The moments are spins alone, and a site's is that within a sphere whose radius is about 0.4 of its atom's shortest bond.", "A label such as Cl1 counts that element's sites, in the structure's order.", "Without a U, the gap in r²SCAN+rVV10 of a compound with moments on an open d shell can be several times too narrow."], "caution": "Some of these results are doubtful; see the notes after them.", "structure": {"cell": {"a": 6.353, "b": 8.17, "c": 11.239, "beta": 123.06}, "sites": [["Ba", "4e", 0.2915, 0.1118, 0.7363], ["Cu", "2a", 0, 0, 0], ["Cl", "4e", 0.1593, 0.0127, 0.2378], ["Cl", "4e", 0.2233, 0.687, 0.0486], ["Cl", "4e", 0.3464, 0.1476, 0.037]], "relaxed_in": "r²SCAN+rVV10", "starting_structure": "a calculated one from the Alexandria database"}, "values": {"magnetic_order": "ferromagnetic", "kind_of_order_is_decided_in_this_method": false, "net_moment_μB_per_formula_unit": 1.0, "magnetisation_T": 0.048, "site_moments_μB": {"Cu": 0.58, "Cl1": 0.08, "Cl3": 0.08}, "list_of_orders": [{"order": "parallel spins", "energy_meV_per_magnetic_atom": 0}, {"order": "spins opposed in all of the Cu–Cu pairs at 6.35 Å and all at 6.95 Å", "energy_meV_per_magnetic_atom": 0.2}, {"order": "spins opposed in none of the Cu–Cu pairs at 6.35 Å and half at 6.95 Å", "energy_meV_per_magnetic_atom": 0.2}, {"order": "spins opposed in all of the Cu–Cu pairs at 6.35 Å and half at 6.95 Å", "energy_meV_per_magnetic_atom": 0.2}]}, "ground_state": {"method": "r²SCAN+rVV10", "program": "dft", "energy_above_hull_meV_per_atom": 11}, "notes_on_the_results": {"notes": ["By their coarse meshes of k-points, the list's energies can be several meV off.", "The lowest orders that were compared lie within 1 meV per magnetic atom of each other, so in this method the crystal would order only below about 10 K, if at all, unless other pairs of spins couple more strongly.", "The magnetic order is undecided, since the lowest states are too close to rank with confidence. One of them has opposed spins and no net moment, and the values are for another.", "This is the lowest state found from seven collinear starts. The list's distances and energies, per Cu, are from rougher runs with fewer k-points, on the structure relaxed from parallel spins. With the full k-points, and relaxed only where that promised a gain, the best other state lies 0.2 meV per Cu higher. The list leaves out further states, from +0.3 up."]}}